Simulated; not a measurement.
{"formula": "Ba3Al2P4", "space_group": "Pnma", "property": "Seebeck coefficient against doping and temperature", "of": {"carriers": "electrons"}, "method": {"name": "Boltzmann equation at a constant relaxation time, on HSE06's bands with spin–orbit coupling, as our own script fitted them to its levels and r²SCAN's", "program": "The DFT code and BoltzTraP2 26.3.1", "known_error": "In our only tests with gaps over 1 eV in r²SCAN, on three oxides and TiCoSb, whose gaps reach 2.2 eV, it fell short of all 14 measured coefficients, typically by a third. Our checks add no k-points between the lines that a note describes, so a value can occasionally be off by several times what they show, above all where many bands cross near an edge, as in a supercell."}, "notes": ["Each mass is that of one parabolic band with as many electrons and the same conductivity or Seebeck coefficient.", "The values without an axis are for grains of all orientations side by side.", "While one sign of carrier conducts, the coefficient depends on how the relaxation time changes with energy, and not on its length. The second set of values has scattering in proportion to the density of states, which in doped crystals missed measurements by more, nearly always falling short, and sometimes had the wrong sign.", "The highest power factor is sought among the dopings of 10¹⁷ to 10²¹ per cm³ that give the coefficient the carriers' own sign, and leave the Fermi level within 0.5 eV of the gap.", "Doping only moves the Fermi level in the static crystal's bands, which is crude at 10²¹ per cm³. Phonon drag and polarons are left out, and whether the crystal can be so doped or so heated isn't calculated.", "The remaining notes are on the crystal's structure and ground state.", "The gap in r²SCAN+rVV10 is typically 20 to 30% too narrow, by our tests."], "values": {"net_doping_per_cm3": [1e+18, 1e+19, 1e+20, 1e+21], "seebeck_coefficient_microvolt_per_K": {"300 K": [-534, -341, -184, -73], "600 K": [-674, -476, -286, -118], "900 K": [-728, -530, -334, -146]}, "seebeck_coefficient_with_scattering_by_density_of_states_microvolt_per_K": {"300 K": [-428, -235, -76, -20], "600 K": [-559, -362, -177, -51], "900 K": [-635, -438, -245, -85]}, "seebeck_coefficient_by_axis_microvolt_per_K": {"a": {"300 K": [-568, -374, -207, -57], "600 K": [-675, -477, -283, -97], "900 K": [-715, -517, -319, -124]}, "b": {"300 K": [-485, -292, -132, -95], "600 K": [-648, -452, -270, -144], "900 K": [-734, -536, -343, -173]}, "c": {"300 K": [-504, -312, -166, -127], "600 K": [-705, -508, -324, -165], "900 K": [-769, -570, -375, null]}}, "conductivity_over_relaxation_time_1e18_per_ohm_m_s": {"300 K": [0.026, 0.25, 2.3, 18], "600 K": [0.019, 0.19, 1.9, 15], "900 K": [0.015, 0.15, 1.5, 12]}, "conductivity_over_relaxation_time_by_axis_1e18_per_ohm_m_s": {"a": {"300 K": [0.043, 0.43, 4.4, 37], "600 K": [0.037, 0.37, 3.7, 29], "900 K": [0.028, 0.28, 2.8, 22]}, "b": {"300 K": [0.023, 0.22, 1.6, 8.2], "600 K": [0.012, 0.12, 1.1, 8.2], "900 K": [0.0092, 0.092, 0.89, 7.6]}, "c": {"300 K": [0.011, 0.11, 0.82, 7.8], "600 K": [0.0081, 0.081, 0.78, 8.0], "900 K": [0.0076, 0.076, 0.75, null]}}, "undoped_seebeck_coefficient_microvolt_per_K": {"900 K": -172}, "undoped_seebeck_coefficient_with_scattering_by_density_of_states_microvolt_per_K": {"900 K": -268}, "undoped_seebeck_coefficient_by_axis_microvolt_per_K": {"a": {"900 K": null}, "b": {"900 K": -356}, "c": {"900 K": null}}, "undoped_conductivity_over_relaxation_time_1e18_per_ohm_m_s": {"900 K": 3.1e-05}, "undoped_conductivity_over_relaxation_time_by_axis_1e18_per_ohm_m_s": {"a": {"900 K": 5.7e-05}, "b": {"900 K": 1.7e-05}, "c": {"900 K": null}}, "undoped_carriers_of_each_sign_per_cm3": {"900 K": 1200000000000000.0}, "fermi_level_above_the_conduction_band_bottom_eV": {"300 K": [-0.09, -0.02, 0.05, 0.17], "600 K": [-0.26, -0.14, -0.01, 0.15], "900 K": [-0.46, -0.28, -0.1, 0.11]}, "conductivity_mass_in_electron_masses": {"300 K": [1.1, 1.1, 1.2, 1.6], "600 K": [1.5, 1.5, 1.5, 1.9], "900 K": [1.9, 1.9, 1.9, 2.3]}, "seebeck_mass_in_electron_masses": {"300 K": [1.4, 1.4, 1.8, 2.5], "600 K": [2.0, 2.0, 2.1, 2.2], "900 K": [2.0, 2.1, 2.1, 2.0]}, "highest_power_factor_over_relaxation_time_1e10_W_per_m_K2_s": {"300 K": 11, "600 K": 23, "900 K": 28}, "doping_at_that_power_factor_per_cm3": {"300 K": 5e+20, "600 K": 5e+20, "900 K": 6e+20}, "seebeck_coefficient_at_that_power_factor_microvolt_per_K": {"300 K": -108, "600 K": -161, "900 K": -183}, "gap_of_these_bands_eV": 1.99}, "structure": {"cell": {"a": 7.264, "b": 11.532, "c": 11.602}, "sites": [["Ba", "4c", 0.0963, 0.25, 0.2341], ["Ba", "8d", 0.0784, 0.0772, 0.8614], ["Al", "8d", 0.0582, 0.125, 0.536], ["P", "4c", 0.3074, 0.25, 0.4721], ["P", "4c", 0.4096, 0.25, 0.8308], ["P", "8d", 0.1531, 0.5568, 0.6128]], "relaxed_in": "r²SCAN+rVV10", "starting_structure": "a calculated one from the Materials Project"}, "ground_state": {"method": "r²SCAN+rVV10", "program": "dft", "energy_above_hull_meV_per_atom": 0, "magnetic_order": "none"}, "notes_on_the_results": {"notes": ["The bands are r²SCAN's, corrected by a fit to HSE06's own levels at 33 k-points. Near the edges the fit misses a point that is left out of it by about 7 meV, on average.", "The bands have a gap of 1.99 eV, against a gap of 1.59 eV in r²SCAN with spin–orbit coupling.", "Within 0.3 eV of their bottom, the conduction bands have minima at Γ (one valley), at Γ (one valley, 0.15 eV higher), at a point near k = (0.25, 0.06, 0) (2 valleys, 0.19 eV higher), at a point near k = (0.5, 0.31, 0) (2 valleys, 0.19 eV higher) and further off at other points. Here k is in the reciprocal axes of the conventional cell. Valleys with a barrier of under 15 meV between them count as one. Where two bands cross, the interpolation can make the crossing look like a valley.", "The sums count the calculated bands' states within 1.2 eV of the band edges, with BoltzTraP2's limit on the Fermi function's argument (fd._FD_XMAX) set to 60. For the second set, our script finds the mean squared velocity at each energy in bins of 0.005 meV, on up to eight randomly shifted k-meshes.", "BoltzTraP2 interpolated the bands from 215 k-points that symmetry leaves distinct, and misses further points near the edges by about 2 meV. The crystal's lattice planes lie up to 11.6 Å apart, so each k-point near a band edge was put on a line of 12 across the zone, at right angles to those planes. As a check, the sums were repeated with lines of half as many, and with a Fourier series that is smoother from one line to the next, each time with other random shifts. That changes the given tables of Seebeck coefficients and conductivities by 5% or less, with a coefficient's size taken as at least 86 μV/K and at most 500. Any that it changes by over 5%, or doesn't give, is null, as is an axis's coefficient wherever its conductivity is. So is any mass or power factor that rests on one, or itself changes by over 10%, or whose best doping isn't settled.", "The undoped values hang on the gap, and the coefficient above all on the assumption that electrons and holes have the same relaxation time. At 900 K they hold only for a perfect crystal, since a real one's defects can outnumber so few carriers. At 300 and 600 K so few carriers cross the gap that they aren't given.", "The remaining notes are on the crystal's structure and ground state.", "An estimate puts this formula's other structure higher. It rests on a stored DFT result in the DFT code's r²SCAN, shifted by a fit to the scale of the DFT code's r²SCAN+rVV10. Only the shift depends on a structure that a learned potential relaxed."]}, "run_times": {"this_property": ["r²SCAN single point (36 atoms, 12 k-points): 25 s on 4 vCPUs (AMD EPYC).", "r²SCAN single point (36 atoms, 54 k-points): 16 s on 16 vCPUs (AMD EPYC).", "r²SCAN single point with band energies, 2 runs (36 atoms, 12 k-points): 14 s (bands at 12 k-points) and 33 s (bands at 47 k-points) on 16 vCPUs (AMD EPYC).", "r²SCAN+SOC single point with band energies, 5 runs (36 atoms, 12 k-points): from 39 s (bands at 3 k-points) to 3.5 min (bands at 64 k-points) on 16 vCPUs (Intel Xeon), summing to 7.4 min.", "Gaussian-process model of a hybrid's correction to the bands, 3 runs: 1 to 2 s each on 4 vCPUs (AMD EPYC), summing to 4 s.", "HSE06+SOC single point with band energies, 4 runs (36 atoms, 4 k-points, light settings): from 4.3 min (bands at 6 k-points) to 6.2 min (bands at 9 k-points) on 32 vCPUs (Intel Xeon), summing to 20 min.", "r²SCAN+SOC single point with band energies, 3 runs (36 atoms, 12 k-points): from 3.2 min (bands at 45 k-points) to 16 min (bands at 46 k-points) on 16 vCPUs (Intel Xeon), summing to 22 min.", "BoltzTraP2, band interpolation and Boltzmann transport, 3 runs (36 atoms, 31 bands): from 18 s to 25 s (both of those: 215 irreducible k-points) on 4 vCPUs (Intel Xeon), summing to 65 s.", "BoltzTraP2, band interpolation and search for valleys (36 atoms, 31 bands, 85 irreducible k-points): 5 s on 4 vCPUs (Intel Xeon).", "Together these used 19 vCPU-hours."]}}